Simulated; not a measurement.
{"formula": "Ga2S3", "space_group": "Cc", "property": "spontaneous polarisation and its reversal", "method": {"name": "r²SCAN, by the Berry phase along a path from a relaxed non-polar structure, at 0 K", "program": "The DFT code, with our own scripts for that structure, the path, the branch and the barrier", "known_error": "In our tests on 22 ferroelectric phases, the polarisation at 0 K was typically 28% from the one measured at finite temperature and usually too high, by half or more in all five with barriers under 5 meV per atom. At worst it was 6.6 times the measured one in SrBi₂Ta₂O₉ and 3.5 times in Sn₂P₂S₆, or 1.9 and 2.3 times other published values, which we took up only after seeing those misses. No measurement tests the barrier or the field."}, "notes": ["The polarisation is the change from the reference, a non-polar structure halfway to the reversed crystal, on the one branch that the Berry phase follows over 7 points of a path from there to the crystal, which are interpolated and not relaxed. It is the charge that this route carries, and one that moves other atoms, or turns whole molecules, can give another size or the opposite sign.", "The components add as vectors along the cell's oblique axes, and so aren't projections.", "The reference was relaxed with its symmetry held, and is given with its own axes, origin and order of sites.", "The shifts of the crystal's sites run from the reference to the crystal, and are measured from the mean of the S atoms.", "The ideal field comes from the path's steepest slope of the energy against the polarisation, with the whole crystal turning over at once. Real crystals switch at far lower fields, by moving the walls between domains, if they don't break down first.", "The remaining notes are on the crystal's structure and ground state.", "The gap in r²SCAN is typically 20 to 30% too narrow, by our tests."], "caution": "Some of these results are doubtful; see the notes after them.", "structure": {"cell": {"a": 11.254, "b": 6.458, "c": 7.059, "beta": 121.07}, "sites": [["Ga", "4a", 0, 0.0664, 0], ["Ga", "4a", 0.1591, 0.4023, 0.4903], ["S", "4a", 0.0303, 0.4128, 0.1076], ["S", "4a", 0.2021, 0.0893, 0.6343], ["S", "4a", 0.3631, 0.413, 0.117]], "relaxed_in": "r²SCAN", "starting_structure": "a measured one from the Crystallography Open Database"}, "values": {"spontaneous_polarisation_μC_per_cm2": 62.8, "switching_barrier_upper_bound_meV_per_atom": 121, "polar_well_depth_upper_bound_meV_per_atom": 29.1, "ideal_switching_field_upper_bound_MV_per_cm": 53.1, "its_components_along_the_axes_μC_per_cm2": {"a": -31.6, "c": -73.0}, "quanta_between_branches_μC_per_cm2": {"a": 82.1, "c": 51.5}, "shifts_along_the_polarisation_Å": {"Ga1": 1.23, "Ga2": 0.28, "S1": 0.31, "S2": -0.33, "S3": 0.01}, "reference_band_gap_eV": 2.67, "reference_energy_above_the_crystal_meV_per_atom": 29.1, "reference_structure": {"space_group": "C2/c", "cell": {"a": 11.038, "b": 6.486, "c": 7.081, "beta": 119.25}, "sites": [["Ga", "8f", 0.1871, 0.0634, 0.3328], ["S", "4e", 0, 0.875, 0.25], ["S", "8f", 0.1724, 0.4183, 0.288]]}}, "ground_state": {"method": "r²SCAN", "program": "dft", "energy_above_hull_meV_per_atom": 0, "magnetic_order": "none"}, "notes_on_the_results": {"notes": ["The path has a hump, 46% of the way from the crystal to the reference. It may be far smaller or absent on a better path, and another route could be easier. Without the hump, the barrier would be the reference's own height.", "The path has a gap at every point that was calculated."]}, "run_times": {"this_property": ["r²SCAN relaxation (10 atoms, 48 k-points, 12 steps): 2.0 min on 4 vCPUs (Intel Xeon).", "r²SCAN single point (10 atoms, 180 k-points): 11 s on 4 vCPUs (AMD EPYC).", "r²SCAN single point with band energies (10 atoms, 48 k-points, bands at 98 k-points): 6 s on 16 vCPUs (Intel Xeon).", "r²SCAN single point with band energies, 3 runs (10 atoms, 48 k-points): from 5 s to 8 s (both of those: bands at 15 k-points) on 4 vCPUs (AMD EPYC), summing to 19 s.", "r²SCAN single point with Berry-phase polarisation, 7 runs (10 atoms, 5×5×5 k-mesh): 25 to 55 s each on 4 vCPUs (AMD EPYC), summing to 4.0 min.", "Together these used 28 vCPU-minutes."]}}